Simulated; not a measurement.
{"formula": "Fr3Na2F5", "space_group": "I4/mmm", "property": "relaxed structure and formation energy", "method": {"name": "r²SCAN", "program": "dft", "known_error": "On oxides and halides in our tests, it missed measured formation enthalpies by 0.07 eV per atom and volumes by 1% on average."}, "notes": ["A learned potential took the relaxation's first steps, and DFT finished it. No distortion of lower symmetry was looked for, except any that an order of spins or orbitals brings, so the crystal may be unstable against one.", "The values with spin–orbit coupling rest on a further run, with no atom moved. All the others leave it out.", "The hull is built from a list of measured and predicted phases of these elements, in the same method. Most of those were relaxed by a learned potential and then loosely by DFT, which in a few left the potential's cell as it was.", "A label such as Fr1 counts that element's sites, in the structure's order.", "The formation energy is relative to bcc Fr (a calculated form, as the solid has never been made), bcc Na and F₂ molecules.", "Our list of phases has no other structure of this formula, so none was compared.", "Nearly all the compounds of Fr from which the hull is built are copies of like elements' compounds, so a missing competing phase is likelier than usual.", "Francium has no stable isotope, so this crystal is radioactive.", "The gap of a halide in r²SCAN is typically 25 to 35% too narrow, by our tests.", "With spin–orbit coupling a gap in r²SCAN is usually too narrow, so it needn't be nearer the real one than the gap without."], "structure": {"cell": {"a": 4.346, "c": 23.596}, "sites": [["Fr", "2a", 0, 0, 0], ["Fr", "4e", 0, 0, 0.3682], ["Na", "4e", 0, 0, 0.2226], ["F", "2b", 0, 0, 0.5], ["F", "4d", 0, 0.5, 0.25], ["F", "4e", 0, 0, 0.1288]], "relaxed_in": "r²SCAN", "before_relaxation": {"source": "a guess, made by putting other elements into another crystal's structure, with its cell estimated from like compounds, by learned potentials and a fit to DFT's volumes", "space_group": "I4/mmm", "cell": {"a": 4.371, "c": 23.707}, "sites": [["Fr", "2a", 0, 0, 0], ["Fr", "4e", 0, 0, 0.3689], ["Na", "4e", 0, 0, 0.2218], ["F", "2b", 0, 0, 0.5], ["F", "4d", 0, 0.5, 0.25], ["F", "4e", 0, 0, 0.1272]]}}, "values": {"formation_energy_eV_per_atom": -2.82, "energy_above_hull_meV_per_atom": 17, "band_gap_eV": 5.47, "gap_is_direct": false, "least_direct_gap_eV": 5.71, "density_g_per_cm3": 6.04, "volume_Å3_per_atom": 22.28, "magnetic_order": "none", "formation_energy_with_spin_orbit_eV_per_atom": -2.822, "band_gap_with_spin_orbit_eV": 5.27, "least_direct_gap_with_spin_orbit_eV": 5.48, "dimensions_of_bonding": 3, "is_polar": false, "nearest_neighbours_Å": {"Na–F": 2.21, "Fr–F": 3.04}, "neighbours": {"Fr1": "6 F (2 at 3.04 and 4 at 3.07 Å) [FrF₆ octahedron]", "Fr2": "9 F (4 at 3.07, 1 at 3.11 and 4 at 3.53 Å) and 1 Na at 3.44 Å", "Na": "5 F (1 at 2.21 and 4 at 2.27 Å) [NaF₅ square pyramid]", "F1": "6 Fr (4 at 3.07 and 2 at 3.11 Å)", "F2": "4 Na at 2.27 Å and 4 Fr at 3.53 Å", "F3": "1 Na at 2.21 Å and 5 Fr (1 at 3.04 and 4 at 3.07 Å)"}, "shortest_distances_of_other_pairs_Å": {"Na–Na": 3.33}, "lowest_mixture_of_other_formulas": [{"formula": "FrF", "space_group": "Fm-3m", "share_of_atoms": 0.6, "formation_energy_eV_per_atom": -2.761, "structure_is_by_analogy": true}, {"formula": "NaF", "space_group": "Fm-3m", "share_of_atoms": 0.4, "formation_energy_eV_per_atom": -2.951, "structure_is_from": "the Materials Project"}], "energy_above_that_mixture_meV_per_atom": 17}, "notes_on_the_results": {"notes": ["Through its 5 F, Na shares edges with 4 Na, and corners with 4 Na (Na–F–Na 147°). That count leaves out Fr.", "The relaxed crystal is itself among the listed phases, one built by analogy with a form of Cs₃Na₂F₅.", "No moments survive from a start with parallel spins.", "The band gap is indirect, from the zone-boundary point k = (0.5, 0.5, 0) to Γ. The least direct gap lies at Γ. Here k is in the reciprocal axes of the conventional cell."]}, "run_times": {"relaxation_and_ground_state": ["The learned potential PET-MAD, first guess at the structure, which DFT may not use (10 atoms): 18 s on 4 vCPUs (Intel Xeon).", "r²SCAN single point, 3 runs (10 atoms): from 9 s (25 k-points) to 29 s (49 k-points, spin-polarised) on 4 vCPUs (Intel Xeon), summing to 55 s.", "r²SCAN relaxation (10 atoms, 49 k-points, 6 steps): 39 s on 4 vCPUs (Intel Xeon).", "r²SCAN single point with band energies, 6 runs (10 atoms, 49 k-points): from 12 s (bands at 14 k-points) to 23 s (bands at 8 k-points) on 4 vCPUs (Intel Xeon), summing to 1.7 min.", "r²SCAN+SOC single point with band energies (10 atoms, 25 k-points, bands at 9 k-points): 52 s on 4 vCPUs (Intel Xeon).", "r²SCAN+SOC single point with band energies (10 atoms, 25 k-points, with a search for the band edges over many further k-points): 1.9 min on 16 vCPUs (Intel Xeon).", "Together these used 49 vCPU-minutes."]}}